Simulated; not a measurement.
{"material": "amorphous Ge₂₁Si₁₈S₆₁", "nominal_atomic_percent": {"Ge": 21.0, "S": 61.0, "Si": 18.0}, "how_its_cells_were_made": "A learned potential (a NEP) cooled 6 melts of about 100 atoms (starting temperature 1200 K) at 0.7 K/ps, under 0.3 GPa, and another, PET-MAD, annealed them. VASP, in r²SCAN+rVV10 without spin, then relaxed each glass's atoms and volume at 0 K. The melts were cooled under a load, which was chosen to bring six trial glasses near their measured densities. So fast a quench leaves more disorder than a real glass has, and the composition may really crystallise or unmix.", "cell": "Number 1 of 6. One cell's values scatter about the glass's.", "atoms_in_the_cell": {"Ge": 21, "S": 61, "Si": 18}, "structure": {"method": "A learned potential's quench, last relaxed in r²SCAN+rVV10 by our DFT code.", "cubic_cell_side_angstrom": 13.783, "positions_angstrom": {"Ge": [[6.73, 4.93, 9.51], [8.8, 6.27, 9.99], [7.99, 11.57, 0.33], [6.19, 9.69, 8.49], [5.95, 3.1, 11.06], [9.03, 10.8, 3.4], [10.79, 8.46, 0.33], [3.79, 11.4, 6.41], [3.63, 2.1, 11.61], [2.08, 12.92, 10.75], [11.68, 11.43, 0.19], [6.52, 1.13, 4.99], [12.87, 5.5, 9.43], [5.71, 12.77, 7.16], [1.65, 10.31, 13.47], [3.97, 5.02, 4.27], [0.93, 8.33, 11.24], [4.93, 11.41, 4.14], [10.21, 0.66, 1.15], [0.5, 9.26, 3.67], [9.27, 8.43, 8.8]], "S": [[12.7, 11.09, 8.83], [12.07, 2.41, 3.24], [2.45, 8.21, 4.6], [11.16, 5.22, 1.85], [9.51, 10.22, 10.15], [1.42, 6.53, 12.96], [6.79, 12.14, 5.2], [6.94, 11.84, 12.07], [6.4, 8.69, 10.53], [2.62, 12.73, 13.01], [4.83, 12.58, 2.22], [6.58, 11.82, 8.93], [2.32, 10.89, 9.82], [3.92, 1.98, 1.35], [3.36, 0.58, 9.76], [0.28, 2.3, 5.81], [13.4, 12.62, 0.98], [0.66, 1.97, 13.68], [1.63, 0.26, 2.86], [6.22, 1.08, 7.38], [5.9, 6.48, 5.24], [4.31, 9.37, 7.28], [9.05, 4.63, 4.72], [1.61, 11.98, 6.55], [12.43, 7.76, 10.33], [12.09, 9.77, 12.64], [10.71, 7.65, 3.95], [13.7, 7.6, 2.01], [6.77, 3.91, 13.04], [2.15, 10.26, 2.12], [7.96, 1.13, 0.72], [10.08, 12.72, 13.2], [10.14, 11.01, 5.5], [11.08, 10.26, 1.99], [7.74, 8.75, 7.21], [7.21, 4.08, 7.46], [10.36, 4.65, 9.37], [9.51, 6.25, 12.13], [12.8, 4.67, 11.64], [5.87, 3.62, 3.53], [1.41, 3.89, 2.67], [2.26, 3.72, 10.57], [7.76, 6.43, 2.32], [7.58, 1.52, 10.9], [0.68, 8.73, 7.53], [12.8, 12.95, 4.37], [10.67, 0.85, 6.1], [11.02, 8.22, 7.37], [4.5, 6.01, 12.21], [3.84, 6.95, 1.67], [13.14, 5.47, 4.84], [1.98, 6.89, 9.73], [4.16, 0.93, 4.89], [3.71, 9.36, 12.83], [8.38, 9.25, 13.41], [10.28, 2.83, 12.68], [5.11, 6.29, 8.7], [9.38, 13.16, 3.16], [5.47, 9.44, 3.19], [3.71, 4.13, 6.43], [13.71, 13.48, 11.22]], "Si": [[3.77, 0.49, 2.89], [7.13, 5.19, 3.97], [12.45, 1.18, 4.95], [12.33, 6.5, 3.11], [12.59, 8.96, 8.54], [13.64, 3.54, 4.1], [5.44, 5.16, 6.95], [3.41, 7.38, 13.43], [1.82, 2.01, 1.69], [0.63, 13.66, 13.21], [0.92, 10.76, 8.16], [2.59, 5.63, 11.29], [3.49, 8.73, 2.86], [8.15, 2.35, 12.78], [9.65, 5.97, 3.17], [10.73, 12.88, 4.84], [7.81, 10.02, 11.48], [10.71, 4.57, 11.53]]}}, "density": {"method": "The volume that VASP's r²SCAN+rVV10 gave after the learned potential's quench.", "known_error": "It was about 4% under the measured density in 32 chalcogenide glasses and films.", "g_per_cm3": 2.53}, "thermal_conductivity": {"method": "Calculated by the harmonic theory of Allen and Feldman, in r²SCAN+rVV10 without spin, by our plane-wave PAW DFT code. That relaxed the cell's atoms again at its volume, to 0.003 eV/Å, and found its force constants by perturbation theory, at 300 eV and Γ. They were interpolated to 4×4×4 wavevectors, with the long-ranged forces of the Born charges. A mode's diffusivity sums its couplings to the others by the heat flux, and we gave that sum's delta function a Gaussian's standard deviation of 0.71 meV, which is four spacings of the lower half of the modes. The modes have Bose–Einstein statistics, and the structure is frozen at every temperature. Anharmonicity, the long free paths of sound waves, any electrons' heat and a film's interfaces are left out.", "known_error": "It usually reads low, and it failed its check on changes. For about 35 chalcogenide glasses and films at room temperature, it gave a median of about 0.75 of the measured value, and 0.6 to 1.15 for eight in ten. Most bulk selenides read about 0.7, as did Ge₂Sb₂Te₅, the best-measured film, while one laboratory's films and two Te-rich glasses mostly read high. It followed the changes among bulk Ge–Ga–Se glasses, but among like tellurides it did worse than assuming none. Other temperatures are unchecked, and many such glasses soften or crystallise below 600 K.", "at_300_k_w_per_m_k": 0.194, "along_x_y_and_z_at_300_k_w_per_m_k": [0.217, 0.214, 0.151], "by_temperature_w_per_m_k": {"100 K": 0.155, "150 K": 0.174, "200 K": 0.184, "250 K": 0.19, "300 K": 0.194, "400 K": 0.199, "500 K": 0.201, "600 K": 0.202}}, "dielectric_response": {"method": "Perturbation theory in r²SCAN+rVV10 by our DFT code, on one shifted k-point, with the ions' part from the harmonic modes at Γ. One soft mode can dominate that part in a cell.", "known_error": "These weren't checked against measurements, and defect levels in a quenched cell's gap can inflate them. In 99 chalcogenide cells the electronic constant was a median 6% above that of a method in VASP, and the static one 9%.", "electronic_dielectric_constant": 5.06, "static_dielectric_constant": 8.4, "mean_born_charges_e": {"Ge": 2.04, "S": -1.42, "Si": 2.44}}, "run_times": ["r²SCAN+rVV10 relaxation, perturbation theory with a field and Allen–Feldman sums in our DFT code (100 atoms): 590 s on 16 vCPUs (AMD EPYC)."]}